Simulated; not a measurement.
{"formula": "CdIn2F4", "space_group": "I4/mmm", "property": "refractive index and optical absorption", "method": {"name": "r²SCAN+rVV10 by independent particles, moved to HSE06's gap, without excitons, local fields, phonons or spin–orbit coupling", "program": "dft", "known_error": "In our tests on 54 crystals with direct gaps over 1.2 eV, it missed the refractive index measured below the gap by 3% on average, while Abbe numbers were about a quarter too high, and absorption near the edge was often only half the measured."}, "notes": ["Local fields would lower the index and the absorption most for light polarised perpendicular to its layers. In our tests on four layered semiconductors, that index less the one within the layers was 0.2 to 0.6 too high, so a large birefringence may be half the real one, and a small one many times too small or of the wrong sign.", "The onsets share the error of HSE06's gap. In our tests on 31 oxides and halides of Zn, Cd, Ga, In, Ge, Sn or Sb, HSE06's gap was nearly always narrower than the measured one, by 0.55 eV on average."], "caution": "Some of these results are doubtful; see the notes after them.", "structure": {"cell": {"a": 3.84, "c": 15.368}, "sites": [["Cd", "2a", 0, 0, 0], ["In", "4e", 0, 0, 0.3202], ["F", "8g", 0, 0.5, 0.0873]], "relaxed_in": "r²SCAN+rVV10", "starting_structure": "a calculated one from the Alexandria database"}, "values": {"refractive_index_at_long_wavelengths": 2.62, "electronic_permittivity": 6.84, "refractive_index_at_589_nm": 3.41, "refractive_index_at_589_nm_by_polarisation": {"across c": 3.57, "along c": 3.14}, "birefringence_at_long_wavelengths": 0.431, "birefringence_at_589_nm": 0.431, "abbe_number": null, "onset_of_direct_absorption_at_1_per_μm_eV": 1.97, "onset_above_band_gap_eV": 0.82, "onset_of_direct_absorption_at_10_per_μm_eV": 2.48, "direct_absorption_at_589_nm_per_μm": 5.3, "efficiency_of_an_ideal_solar_cell_0.5_μm_thick_by_direct_absorption_percent": 11.5}, "ground_state": {"method": "r²SCAN+rVV10", "program": "dft", "energy_above_hull_meV_per_atom": 0, "magnetic_order": "none"}, "notes_on_the_results": {"notes": ["Every transition is moved up by 0.56 eV, which makes the least direct gap 1.97 eV, as in HSE06. The band gap in HSE06 is 1.16 eV, and without phonons nothing is absorbed between the two.", "The transition across r²SCAN+rVV10's least direct gap, at Γ, is allowed: its Kane energy 2|p|²/m is 3.72 eV, as a mean over polarisations (0.00 across c and 11 along c).", "Some polarisation reaches 1 per μm at 1.97 eV, and at 2.45 eV all of them do, a spread of 0.47 eV. By axis, it is first reached at 2.45 eV across c and 1.97 eV along c.", "Up to 9 eV, the mean ε₂, smoothed by 0.1 eV, has peaks of 18 at 3.0 eV, 6.1 at 5.7 eV and 2.7 at 7.2 eV.", "Light of 589 nm lies above the direct gap, so the index there is the real part of a complex one, which we haven't tested and which can change fast with the wavelength. The mean index rises by 1.3930 from 656 to 486 nm, for an Abbe number of 1.7, which doesn't count, since the crystal absorbs at or near those wavelengths.", "Sunlight (AM1.5G) offers 42.1 mA/cm² above the band gap of 1.16 eV, of which a film 500 nm thick on a mirror, with no reflection at its front, absorbs 15.0 by direct transitions. With only the radiative loss of a perfect absorber with that gap, a film's efficiency would be 11.5%. With so indirect a gap a real film also absorbs with a phonon's help, as silicon does, and could be far more efficient.", "The remaining notes are on the crystal's structure and ground state.", "At its size, the gap in r²SCAN+rVV10 is typically 20 to 40% too narrow, by our tests, and can be under half the real one."]}, "run_times": {"this_property": ["HSE06 single point with band energies (7 atoms, 147 k-points, bands at 5 k-points): 10 s on 16 vCPUs (AMD EPYC 9R45).", "r²SCAN+rVV10 single point with independent-particle optics (7 atoms, 400 k-points, 200-point k-mesh for the optics, 61 bands, k·p interpolation between the k-points): 37 s on 4 vCPUs (Intel Xeon).", "r²SCAN+rVV10 single point with independent-particle optics (7 atoms, 400 k-points, 1 k-point for the optics, 10 empty bands): 28 s on 4 vCPUs (Intel Xeon).", "Together these used 7.0 vCPU-minutes."]}}